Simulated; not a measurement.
{"formula": "Sr2MnRh3Sb4", "space_group": "P-4m2", "property": "orbital make-up of the electronic states", "method": {"name": "r²SCAN, with Löwdin's projections of the states", "program": "our DFT code", "known_error": "In our tests on 61 crystals, our DFT code and VASP agreed within 0.05 eV on a centre and 1 point on a share nine times in ten, but another choice of orbitals often changes a share by 10 to 60% of itself, and typically moves a centre by 0.1 eV, or by 0.3 for an early metal's d and 0.7 for a metal's p."}, "notes": ["Our DFT code projects the states on free atoms' orbitals, made orthogonal by Löwdin's method, and our own script averages over energy, so counts and shares are approximate.", "A shell's centre is the mean energy of the middle 80% of its filled states, over all its element's atoms, and its marks are the means around their 10% and 90% points. Its count includes its share of the bonds, so a formally empty shell has one too.", "Energies are from the Fermi level, and states are counted down to −12 eV, or −17 for Sb 5s and Sb 5p. A shell may have gaps between its marks, so its centre is a mean and needn't be a level. Weight in a distant band can pull a mark far out, and the centre too.", "Densities of states are of both spins, and are converged to about 5%, except beside narrow peaks and in dips. Those at the Fermi level are averaged over about 0.1 eV, so beside a steep edge they take in its tail.", "The rest of the states lies in shells that aren't named, such as most elements' outer s, or in no orbital, as between the atoms. Most metals' empty p shells aren't projected on, so their neighbours' counts and shares take in part of that weight.", "The empty d shell of Sr is projected on for the shares, and not for the counts.", "The d shell of Sr is wide enough to take in part of the neighbours' states, so its weight at the Fermi level can be too high.", "These states are calculated without spin–orbit coupling, which would split Sb 5p.", "The remaining notes are on the crystal's structure and ground state.", "r²SCAN can give a metal moments that are too large, or that the real one lacks, and can choose the wrong order."], "structure": {"cell": {"a": 4.592, "c": 10.77}, "sites": [["Sr", "2g", 0, 0.5, 0.2518], ["Mn", "1a", 0, 0, 0], ["Rh", "1b", 0.5, 0.5, 0], ["Rh", "2g", 0, 0.5, 0.6178], ["Sb", "1c", 0.5, 0.5, 0.5], ["Sb", "1d", 0, 0, 0.5], ["Sb", "2g", 0, 0.5, 0.8651]], "relaxed_in": "r²SCAN", "starting_structure": "a calculated one from the Alexandria database"}, "values": {"filled_shells": {"Mn 3d": {"electrons_per_atom": 5.5, "centre_eV": -3.41, "lower_mark_eV": -4.4, "upper_mark_eV": -1.4}, "Rh 4d": {"electrons_per_atom": 8.6, "centre_eV": -2.39, "lower_mark_eV": -4.4, "upper_mark_eV": -0.8}, "Sb 5s": {"electrons_per_atom": 1.6, "centre_eV": -9.95, "lower_mark_eV": -11.3, "upper_mark_eV": -5.7}, "Sb 5p": {"electrons_per_atom": 3.7, "centre_eV": -3.44, "lower_mark_eV": -5.4, "upper_mark_eV": -0.7}}, "states_at_the_fermi_level_per_eV_per_atom": 0.52, "mean_states_per_eV_per_atom_in_ranges_from_the_fermi_level": {"−1.5 to 0 eV": 0.72, "−0.3 to 0 eV": 0.54, "0 to 0.3 eV": 0.47, "0 to 1.5 eV": 0.46}, "shares_at_the_fermi_level_percent": {"Rh 4d": 39, "Sb 5p": 30, "Sr 4d": 12, "Mn 3d": 9, "Sb 5s": 4, "the rest": 7}, "states_at_the_fermi_level_per_eV_per_atom_of_its_element": {"Sr 4d": 0.31, "Mn 3d": 0.45, "Rh 4d": 0.67, "Sb 5s": 0.05, "Sb 5p": 0.39}}, "ground_state": {"method": "r²SCAN", "program": "our DFT code", "energy_above_hull_meV_per_atom": 54, "magnetic_order": "antiferromagnetic"}, "notes_on_the_results": {"notes": ["Within 1.5 eV of the Fermi level the density of states, per eV and atom and averaged over about 0.1 eV, is highest (0.86) at −1.40 eV. Within 1.5 eV of the Fermi level it is lowest (0.28) at +0.80 eV."]}, "run_times": {"this_property": ["Our DFT code, r²SCAN single point with density of states, 2 runs (20 atoms, 192 k-points, 588-point k-mesh for the density of states, spin-polarised): 2.4 min each on 16 vCPUs.", "Of these, the runs added for the analysis of the shells (methods run: r²SCAN) used 38 vCPU-minutes.", "Of these, the runs added for the analysis of the Fermi level (methods run: r²SCAN) used 38 vCPU-minutes.", "A calculation may also rest on runs that weren't added for it."]}}